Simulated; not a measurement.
{"formula": "Mo2N", "space_group": "I4_1/amd", "property": "the thermal expansion, the Grüneisen parameter, and the volume and bulk modulus when warm", "method": {"name": "quasi-harmonic phonons, starting from the crystal as relaxed in r²SCAN", "program": "The DFT code; the learned potential PET-OMAD; the learned potential PET-MAD; the learned potential PET-OMat", "settings": {"functional": "PBEsol", "axes": false}, "run_in": "PBEsol", "in_general": "Phonons at a few wavevectors are calculated with the crystal pulled and pushed, after relaxing it in the chosen functional. Grüneisen's relation gives the expansion, at the volume of 0 K. Further anharmonicity and magnetic disorder are left out. For 50 simple crystals at 300 K, PBEsol and r²SCAN were typically 5–10% off measurement, and one time in ten a quarter off (Adachi, 2009; Corruccini and Gniewek, 1961; others). The DFT code gives the forces and stresses. Our own scripts take the compliance and the phonons by finite differences, and sum over the modes. Learned potentials, on structures that they relaxed, usually guide the choice of wavevectors and swelling."}, "values": {"mean_linear_thermal_expansion_at_300_K_by_PBEsol_in_10⁻⁶/K": null, "mean_linear_thermal_expansion_from_300_to_1000_K_by_PBEsol_in_10⁻⁶/K": null, "mean_Grüneisen_parameter_at_300_K_by_PBEsol": null, "thermal_pressure_coefficient_at_300_K_by_PBEsol_in_MPa/K": null, "Reuss_bulk_modulus_at_300_K_by_PBEsol_in_GPa": null, "heat_capacity_at_constant_pressure_at_300_K_by_PBEsol_in_J/(K·mol_of_atoms)": null, "volume_at_300_K_with_vibrations_by_PBEsol_in_Å³_per_atom": null, "mean_linear_thermal_expansion_at_300_K_in_the_full_quasi-harmonic_approximation_by_PBEsol_in_10⁻⁶/K": null, "share_of_the_positive_part_of_the_expansion_at_300_K_that_modes_with_a_negative_Grüneisen_parameter_cancel_by_PBEsol_in_%": null}, "structure": {"origin_choice": 2, "cell": {"a": 4.256, "c": 7.922}, "sites": [["Mo", "8e", 0, 0.25, 0.1386], ["N", "4a", 0, 0.75, 0.125]], "relaxed_in": "r²SCAN", "starting_structure": "a measured one from the Crystallography Open Database"}, "notes_on_the_results": {"notes": ["Thermal expansion, quasi-harmonic to first order, in the DFT code with PBEsol, after relaxing the crystal again in that method, to 11.77 Å³ per atom. There is no quasi-harmonic expansion, since the crystal is unstable at the volume that it has at rest, with an imaginary mode of 59i cm⁻¹ at q = (1/2, 0, 0), which has 91% of its kinetic energy on Mo. Here q is in the reciprocal axes of the conventional cell."]}, "run_times": {"this_calculation": ["PBEsol single point, 15 runs (6 atoms): from 2 s (128 k-points) to 10 s (12×12×12 k-mesh) on 4 vCPUs (AMD EPYC), summing to 80 s.", "PBEsol single point, 18 runs: from 9 s (18 atoms, 480 k-points) to 44 s (24 atoms, 96 k-points) on 16 vCPUs, summing to 6.0 min.", "PBEsol relaxation, 2 runs (6 atoms, 6 steps): 4 s (600 k-points) and 8 s (12×12×12 k-mesh) on 4 vCPUs (AMD EPYC).", "The learned potential PET-OMAD, relaxation, and quasi-harmonic phonons in supercells (6-atom unit cell): 47 s on 4 vCPUs (AMD EPYC).", "The learned potential PET-MAD, relaxation, and quasi-harmonic phonons in supercells (6-atom unit cell): 59 s on 4 vCPUs (AMD EPYC).", "The learned potential PET-OMat, relaxation, and quasi-harmonic phonons in supercells (6-atom unit cell): 47 s on 4 vCPUs (AMD EPYC).", "The learned potential PET-MAD, search for soft phonons and shears in small supercells, with nothing relaxed (6-atom unit cell, 18 irreducible q-points): 37 s on 4 vCPUs (AMD EPYC).", "The learned potential PET-OMat, search for soft phonons and shears in small supercells, with nothing relaxed (6-atom unit cell, 18 irreducible q-points): 26 s on 4 vCPUs (AMD EPYC).", "Together these used 1.9 vCPU-hours."]}}